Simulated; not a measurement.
{"formula": "Ca2CoB10", "space_group": "Pbam", "property": "electric field gradients and quadrupole couplings", "method": {"name": "r²SCAN", "program": "dft", "known_error": "In our tests on 74 crystals, none a known magnet or with a U, 83 quadrupole couplings lay typically 10% from the measured ones, but small ones can be far off, and in four salts with nearly degenerate d orbitals Fe's Mössbauer splittings were mostly 1.6 to 3 times too large."}, "notes": ["The gradients are for atoms at rest. Vzz is the tensor's principal value of largest size. A coupling is the size of eQVzz/h, for the isotope's tabulated quadrupole moment Q (Stone, IAEA, INDC(NDS)-0833, 2021). A site's number counts its element's sites in the structure's order.", "The gradients are those of the magnetic state, whose order, uneven filling of the orbitals or slight distortion can give a site a gradient or an asymmetry that the structure's symmetry forbids. Where it makes a site's atoms differ, the largest is given. An NQR line leaves out the hyperfine field of that order, which would split it.", "The remaining notes are on the crystal's structure and ground state.", "r²SCAN puts the magnetic metals Cr, Fe and Co too low in energy beside many of their compounds, so one that has been made can seem unstable, most of all where that element is among its competing phases.", "r²SCAN can give a metal moments that are too large, or that the real one lacks, and can choose the wrong order."], "caution": "Some of these results are doubtful; see the notes after them.", "structure": {"cell": {"a": 5.59, "b": 11.144, "c": 4.176}, "sites": [["Ca", "4g", 0.1896, 0.3628, 0], ["Co", "2b", 0, 0, 0.5], ["B", "4h", 0.0245, 0.1853, 0.5], ["B", "4h", 0.1289, 0.541, 0.5], ["B", "4h", 0.1661, 0.6982, 0.5], ["B", "8i", 0.1963, 0.1123, 0.2023]], "relaxed_in": "r²SCAN", "starting_structure": "a calculated one from the Alexandria database"}, "values": {"sites": {"Ca": {"Vzz_1e21_V_per_m2": 1.24, "asymmetry": 0.53, "isotope": "43Ca", "quadrupole_coupling_size_MHz": 1.22, "highest_NQR_line_MHz": 0.254}, "Co": {"Vzz_1e21_V_per_m2": -10.4, "asymmetry": 0.1, "isotope": "59Co", "quadrupole_coupling_size_MHz": 106, "highest_NQR_line_MHz": 22.7}, "B1": {"Vzz_1e21_V_per_m2": -1.29, "asymmetry": 0.41, "Vzz_axis": "towards a neighbouring B", "isotope": "11B", "quadrupole_coupling_size_MHz": 1.27, "highest_NQR_line_MHz": 0.651}, "B2": {"Vzz_1e21_V_per_m2": -1.24, "asymmetry": 0.03, "Vzz_axis": "towards a neighbouring B", "isotope": "11B", "quadrupole_coupling_size_MHz": 1.22, "highest_NQR_line_MHz": 0.608}, "B3": {"Vzz_1e21_V_per_m2": -1.23, "asymmetry": 0.04, "Vzz_axis": "towards a neighbouring B", "isotope": "11B", "quadrupole_coupling_size_MHz": 1.2, "highest_NQR_line_MHz": 0.603}, "B4": {"Vzz_1e21_V_per_m2": -1.17, "asymmetry": 0.15, "Vzz_axis": "along c (towards a neighbouring B)", "isotope": "11B", "quadrupole_coupling_size_MHz": 1.15, "highest_NQR_line_MHz": 0.576}}}, "ground_state": {"method": "r²SCAN", "program": "dft", "energy_above_hull_meV_per_atom": 19, "magnetic_order": "antiferromagnetic"}, "notes_on_the_results": {"notes": ["By Löwdin's projections, B1's p orbital along the axis of Vzz holds 0.94 electrons, and the two across it 0.82 each on average; B2's p orbital along the axis of Vzz holds 0.92 electrons, and the two across it 0.82 each on average; B3's p orbital along the axis of Vzz holds 0.93 electrons, and the two across it 0.77 each on average. These counts move charge from anions to cations, so they compare only between sites with like neighbours, and to about 0.03 electron. In our tests an imbalance of under 0.2 electron followed the gradient poorly.", "At Ca and Co, a coarser mesh of k-points may change the gradient by up to a quarter, or by 0.04 × 10²¹ V/m² where it is small."]}, "run_times": {"this_property": ["r²SCAN single point with electric field gradients, 2 runs (52 atoms, spin-polarised): 62 s (96 k-points) and 95 s (192 k-points) on 16 vCPUs (AMD EPYC).", "r²SCAN single point (52 atoms, 192 k-points, spin-polarised): 1.9 min on 16 vCPUs (AMD EPYC).", "Together these used 73 vCPU-minutes."]}}